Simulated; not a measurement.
{"formula": "Sc5Si3", "space_group": "P6_3/mcm", "property": "relaxed structure and ground state", "method": {"name": "LAK", "program": "VASP 6.6.1", "in_general": "The crystal is relaxed with density functional theory in VASP, a plane-wave PAW code, using LAK, a meta-GGA functional, with spin. DFT starts from a learned potential's guess (PET-MAD or PET-OMat) where that lies near the starting structure, and from the starting structure too where the guess goes far. A few collinear magnetic orders are tried wherever a moment survives, and the relaxation keeps the starting symmetry unless such an order lowers it. All this is at 0 K, for perfectly ordered crystals, without zero-point energy, spin–orbit coupling, a Hubbard U or long-range dispersion forces. VASP gives the energies, forces and stresses, and our own optimiser moves the atoms and the cell, with the stress corrected for the finite cutoff."}, "values": {"volume_Å3_per_atom": 19.83, "density_g_per_cm3": 3.24, "formation_energy_eV_per_atom": -0.745, "band_gap_eV": 0.0, "magnetic_order": "none"}, "structure": {"cell": {"a": 7.917, "c": 5.844}, "sites": [["Sc", "4d", "1/3", "2/3", 0], ["Sc", "6g", 0.2418, 0, 0.25], ["Si", "6g", 0.6048, 0, 0.25]], "relaxed_in": "LAK", "starting_structure": "a calculated one from the Materials Project", "before_relaxation": {"space_group": "P6_3/mcm", "cell": {"a": 7.895, "c": 5.845}, "sites": [["Sc", "4d", "1/3", "2/3", 0], ["Sc", "6g", 0.2415, 0, 0.25], ["Si", "6g", 0.6053, 0, 0.25]]}}, "notes_on_the_results": {"notes": ["Relaxed Sc₅Si₃: space group P6_3/mcm, 16 atoms in the primitive cell, 19.83 Å³ per atom, 3.24 g/cm³", "Neighbours: Sc1 has 6 Si at 2.84 Å and 8 Sc (2 at 2.92 and 6 at 3.40 Å). Sc2 has 5 Si (2 at 2.73, 1 at 2.87 and 2 at 3.16 Å) and 10 Sc (2 at 3.32, 4 at 3.40 and 4 at 3.49 Å). Si has 9 Sc at 2.73 to 3.16 Å. The shortest Si–Si distance is 3.36 Å.", "Formation energy: −0.745 eV per atom, from hcp Sc (space group P6_3/mmc, ferromagnetic in LAK, unlike the real metal) and Si (space group Fd-3m).", "Magnetism: no moments. No lower state came from starting with parallel spins.", "Band gap (LAK): none, so it is a metal. The density of states at the Fermi level, averaged over about 0.1 eV, is 0.55 per eV per atom."]}, "run_times": {"this_calculation": ["VASP, LAK single point, 4 runs (16 atoms): from 3.9 min (96 k-points, light settings) to 10 min (96 k-points, spin-polarised, light settings) on 4 vCPUs (AMD EPYC), summing to 27 min.", "The learned potential PET-OMat, finite-difference Hessian to precondition DFT's relaxation (16 atoms): 9 s on 4 vCPUs (Intel Xeon).", "VASP, LAK relaxation (16 atoms, 80 k-points, 3 steps): 14 min on 16 vCPUs (AMD EPYC).", "VASP, LAK single point with band energies (16 atoms, 175 k-points, bands at 64 k-points): 6.0 min on 16 vCPUs (Intel Xeon).", "Together these used 7.1 vCPU-hours."]}}